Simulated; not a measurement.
{"formula": "CoSbAsO6", "space_group": "P-31c", "property": "Mössbauer parameters", "of": {"nucleus": "121Sb"}, "method": {"name": "r²SCAN", "program": "dft", "known_error": "In our tests its isomer shifts missed 16 measured ones by 0.5 mm/s on average, and its quadrupole couplings missed 83 measured ones of various elements, three of them Sb's, by 10% in the median."}, "notes": ["The parameters are for atoms at rest. Velocities are for the γ ray of 37.13 keV. They are calculated without the U, on the structure and in the magnetic order that r²SCAN+U gave. The coupling is eQVzz, for the ground level's tabulated quadrupole moment Q of −543 mb (Stone, IAEA, INDC(NDS)-0833, 2021).", "The hyperfine field rests on the calculated magnetic order, leaves out its orbital and dipolar parts, and isn't given as a value. At Sb in Pd₂MnSb it was 15% too large (Phys. Rev. C 13, OSTI 7362589).", "The isomer shift is against InSb, from the density at the nucleus by a straight line that is fitted to the measured shifts of 16 sites. In our tests that line put InSb itself at +0.47 mm/s, and not at zero. How well it ranks similar crystals hasn't been tested.", "Spin–orbit coupling is left out, which can move the gradients at and beside Sb. In our tests it moved some heavy elements' by next to nothing, and Bi's in Bi₂Se₃ by over half.", "The gradients are those of the magnetic state, whose order, uneven filling of the orbitals or slight distortion can give a site a gradient or an asymmetry that the structure's symmetry forbids.", "The remaining notes are on the crystal's structure and ground state.", "In our tests on oxides, the gap in r²SCAN with a U missed measured ones by 0.5 eV on average, and was about as often too wide as too narrow.", "r²SCAN+U can choose the wrong magnetic order, or give one to a crystal that really has none."], "caution": "The crystal's structure or ground state is in some doubt; see the notes after the results.", "values": {"sites": {"Sb": {"isomer_shift_mm_per_s": 7.83, "quadrupole_coupling_mm_per_s": -3.15, "Vzz_1e21_V_per_m2": 7.19, "asymmetry": 0, "Vzz_axis": "along c", "contact_hyperfine_field_T": null}}}, "structure": {"cell": {"a": 5, "c": 8.946}, "sites": [["Co", "2b", 0, 0, 0], ["Sb", "2c", "1/3", "2/3", 0.25], ["As", "2d", "2/3", "1/3", 0.25], ["O", "12i", 0.0215, 0.3685, 0.6346]], "relaxed_in": "r²SCAN+U (U = 2.3 eV on Co)", "starting_structure": "a calculated one from the Alexandria database"}, "ground_state": {"method": "r²SCAN+U", "program": "dft", "energy_above_hull_meV_per_atom": 55, "magnetic_order": "antiferromagnetic"}, "notes_on_the_results": {"notes": ["At Sb the calculation gives a contact hyperfine field of zero.", "By Löwdin's projections, Sb's valence shell holds 1.00 s and 1.75 p electrons, of which the p orbital along the axis of Vzz holds 0.57 electrons, and the two across it 0.59 each on average. These counts move charge from anions to cations, so they compare only between sites with like neighbours, and to about 0.03 electron. In our tests an imbalance of under 0.2 electron followed the gradient poorly. In a few test crystals an s electron was worth about −19 mm/s of shift, and a p electron +1.", "The remaining notes are on the crystal's structure and ground state.", "The electrons with a U may settle in several states, and this is the lowest that a search found in this cell."]}, "run_times": {"this_property": ["r²SCAN single point (18 atoms, 75 k-points, spin-polarised): 24 s on 4 vCPUs (AMD EPYC).", "r²SCAN single point, 2 runs (18 atoms, 320 k-points, spin-polarised): 23 to 28 s each on 16 vCPUs (AMD EPYC).", "r²SCAN single point with electric field gradients (18 atoms, 320 k-points, spin-polarised): 18 s on 16 vCPUs (AMD EPYC).", "Together these used 20 vCPU-minutes."]}}